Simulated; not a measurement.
{"formula": "RaMgSi", "space_group": "P4/nmm", "property": "relaxed structure and formation energy", "method": {"name": "r²SCAN", "program": "dft", "known_error": "On alloys and other crystals with few anions or none in our tests, it missed measured formation enthalpies by 0.05 eV per atom and volumes by 1.5% on average."}, "notes": ["A learned potential took the relaxation's first steps, and DFT finished it. No distortion of lower symmetry was looked for, except any that an order of spins or orbitals brings, so the crystal may be unstable against one.", "The values with spin–orbit coupling rest on a further run, with no atom moved. All the others leave it out.", "The hull is built from a list of measured and predicted phases of these elements, in the same method. Most of those were relaxed by a learned potential and then loosely by DFT, which in a few left the potential's cell as it was.", "The states at the Fermi level are averaged over about 0.1 eV.", "The formation energy is relative to bcc Ra, hcp Mg and diamond Si.", "Nearly all the compounds of Ra from which the hull is built are copies of like elements' compounds, so a missing competing phase is likelier than usual.", "Radium has no stable isotope, so this crystal is radioactive."], "structure": {"origin_choice": 2, "cell": {"a": 4.707, "c": 8.125}, "sites": [["Ra", "2c", 0.25, 0.25, 0.3382], ["Mg", "2a", 0.75, 0.25, 0], ["Si", "2c", 0.25, 0.25, 0.8055]], "relaxed_in": "r²SCAN", "before_relaxation": {"source": "a guess, made by putting other elements into another crystal's structure, with its cell estimated from like compounds, by learned potentials and a fit to DFT's volumes", "space_group": "P4/nmm", "origin_choice": 2, "cell": {"a": 4.746, "c": 8.107}, "sites": [["Ra", "2c", 0.25, 0.25, 0.3341], ["Mg", "2a", 0.75, 0.25, 0], ["Si", "2c", 0.25, 0.25, 0.809]]}}, "values": {"formation_energy_eV_per_atom": -0.366, "energy_above_hull_meV_per_atom": 0, "cohesive_energy_eV_per_atom": 2.98, "band_gap_eV": 0.0, "states_at_fermi_level_per_eV_per_atom": 0.09, "unenhanced_sommerfeld_coefficient_mJ_per_K2_per_mol_of_atoms": 0.21, "density_g_per_cm3": 5.14, "volume_Å3_per_atom": 30.01, "magnetic_order": "none", "formation_energy_with_spin_orbit_eV_per_atom": -0.37, "band_gap_with_spin_orbit_eV": 0.0, "states_at_fermi_level_with_spin_orbit_per_eV_per_atom": 0.08, "dimensions_of_bonding": 3, "is_polar": false, "nearest_neighbours_Å": {"Mg–Si": 2.83, "Ra–Si": 3.53}, "neighbours": {"Ra": "5 Si (4 at 3.53 and 1 at 3.80 Å), 4 Mg at 3.62 Å and 4 Ra at 4.24 Å [1 more Si at 4.33 Å]", "Mg": "4 Si at 2.83 Å, 4 Mg at 3.33 Å and 4 Ra at 3.62 Å", "Si": "4 Mg at 2.83 Å and 5 Ra (4 at 3.53 and 1 at 3.80 Å) [1 more Ra at 4.33 Å]"}, "lowest_mixture_of_other_formulas": [{"formula": "RaMg2Si2", "space_group": "I4/mmm", "share_of_atoms": 0.569, "formation_energy_eV_per_atom": -0.316, "structure_is_by_analogy": true}, {"formula": "Ra2Si", "space_group": "Pnma", "share_of_atoms": 0.317, "formation_energy_eV_per_atom": -0.281, "structure_is_by_analogy": true}, {"formula": "RaMg13", "space_group": "Fm-3c", "share_of_atoms": 0.114, "formation_energy_eV_per_atom": -0.037, "structure_is_by_analogy": true}], "energy_above_that_mixture_meV_per_atom": -92}, "notes_on_the_results": {"notes": ["Another structure of this formula, one built by analogy with a form of BaMgSi, in space group Pnma, lies 56 meV per atom above the crystal.", "The relaxed crystal is itself among the listed phases, one built by analogy with a form of BaMgSi.", "No moments survive from a start with parallel spins.", "It has no gap, as the valence and conduction bands overlap, by at least 0.39 eV.", "With spin–orbit coupling it has no gap, as the valence and conduction bands overlap by at least 0.26 eV. Without it there is none, as they overlap by at least 0.39 eV. The two overlaps come from different k-points, so a change in them needn't all be the coupling's."]}, "run_times": {"relaxation_and_ground_state": ["The learned potential PET-MAD, first guess at the structure, which DFT may not use (6 atoms): 9 s on 4 vCPUs (AMD EPYC).", "r²SCAN single point, 4 runs (6 atoms): from 4 s (192 k-points, light settings) to 14 s (75 k-points, spin-polarised) on 4 vCPUs (Intel Xeon), summing to 39 s.", "r²SCAN relaxation (6 atoms, 192 k-points, 6 steps): 27 s on 4 vCPUs (Intel Xeon).", "r²SCAN single point with band energies, 3 runs (6 atoms, 294 k-points): from 10 s (bands at 7 k-points) to 28 s (bands at 126 k-points) on 4 vCPUs (Intel Xeon), summing to 52 s.", "r²SCAN single point with band energies (6 atoms, 294 k-points, bands at 404 k-points): 13 s on 16 vCPUs (Intel Xeon).", "r²SCAN single point with density of states (6 atoms, 108 k-points, 864-point k-mesh for the density of states): 15 s on 4 vCPUs (Intel Xeon).", "r²SCAN+SOC single point with density of states (6 atoms, 108 k-points, 864-point k-mesh for the density of states): 31 s on 16 vCPUs (Intel Xeon).", "r²SCAN+SOC single point with band energies (6 atoms, 108 k-points, bands at 12 k-points): 63 s on 4 vCPUs (Intel Xeon).", "Together these used 25 vCPU-minutes."]}}